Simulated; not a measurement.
{"formula": "Mn3SiS2F6", "space_group": "C2", "property": "refractive index and optical absorption", "method": {"name": "r²SCAN+U by independent particles, moved to HSE06's gap, without excitons, local fields, phonons or spin–orbit coupling", "program": "dft", "known_error": "We have no test on magnets, and in our tests on 54 other crystals with direct gaps over 1.2 eV, it missed the refractive index measured below the gap by 3% on average."}, "notes": ["Those differ slightly, which adds to the error of any difference between the runs, and can by itself fail a check.", "In a magnet one shift for all transitions is crude, and those within an ion's own shell, which colour many such crystals, are missing.", "The onsets share the error of HSE06's gap. We have no test on such salts of divalent manganese, and in our tests on ten ionic halides without moments, to which it gave 4 to 6 eV, HSE06 was 1.1 to 2.6 eV narrower than the measured band gap.", "The remaining notes are on the crystal's structure and ground state.", "In our tests on five chlorides and bromides, the gap in r²SCAN with a U was up to 1.5 eV too narrow. We have tested no fluoride, whose gap may be several eV too narrow.", "r²SCAN+U can choose the wrong magnetic order, or give one to a crystal that really has none."], "values": {"refractive_index_at_long_wavelengths": 1.85, "electronic_permittivity": 3.41, "refractive_index_at_589_nm": 1.89, "refractive_index_at_589_nm_by_polarisation": {"at 10° from a": 1.85, "along b": 1.86, "at 15° from c": 1.96}, "birefringence_at_long_wavelengths": 0.091, "birefringence_at_589_nm": 0.108, "abbe_number": 25, "onset_of_direct_absorption_at_1_per_μm_eV": 4.36, "onset_above_band_gap_eV": 0.28, "onset_of_direct_absorption_at_10_per_μm_eV": 4.78, "direct_absorption_at_589_nm_per_μm": 0, "efficiency_of_an_ideal_solar_cell_0.5_μm_thick_by_direct_absorption_percent": 0.0}, "structure": {"cell": {"a": 12.773, "b": 6.106, "c": 4.381, "beta": 94.23}, "sites": [["Mn", "2a", 0, 0, 0], ["Mn", "4c", 0.2402, 0.1722, 0.7334], ["Si", "2b", 0, 0.5191, 0.5], ["S", "4c", 0.1829, 0.0309, 0.2181], ["F", "4c", 0.0531, 0.7182, 0.7335], ["F", "4c", 0.0545, 0.3184, 0.7317], ["F", "4c", 0.1086, 0.518, 0.3042]], "relaxed_in": "r²SCAN+U (U = 1.7 eV on Mn)", "starting_structure": "a calculated one from the Open Quantum Materials Database"}, "ground_state": {"method": "r²SCAN+U", "program": "dft", "energy_above_hull_meV_per_atom": 59, "magnetic_order": "antiferromagnetic"}, "notes_on_the_results": {"notes": ["Every transition is moved up by 0.70 eV, which makes the least direct gap 4.14 eV, as in HSE06. The band gap in HSE06 is 4.07 eV, and without phonons nothing is absorbed between the two.", "The transition across r²SCAN+U's least direct gap is weak: its Kane energy 2|p|²/m is 0.19 eV, as a mean over polarisations. The first transition at that point whose mean Kane energy is 1 eV or more lies 0.30 eV higher.", "Some polarisation reaches 1 per μm at 4.29 eV, and at 4.66 eV all of them do, a spread of 0.37 eV. The first polarisation lies at 28° from c and the last along b, 90° apart.", "Up to 11 eV, the mean ε₂, smoothed by 0.1 eV, has peaks of 3.1 at 5.2 eV, 3.1 at 6.1 eV and 4.0 at 9.5 eV.", "The mean indices, the absorption, its onsets and the efficiency are from n and k averaged over the three principal polarisations, whose permittivities are the eigenvalues of the complex tensor. The electronic permittivity is the mean of those eigenvalues in the static limit, and so needn't be the mean index squared.", "The remaining notes are on the crystal's structure and ground state.", "The crystal's relaxation began in space group P-3m1 with 12 atoms in the primitive cell, and didn't keep that symmetry."]}, "run_times": {"this_property": ["HSE06 single point with band energies (24 atoms, 20 k-points, bands at 8 k-points, spin-polarised): 85 s on 16 vCPUs (Intel Xeon).", "PBEsol+U single point (24 atoms, 8 k-points, spin-polarised): 12 s on 4 vCPUs (Intel Xeon).", "PBEsol+U single point (24 atoms, 8 k-points, spin-polarised): 5 s on 16 vCPUs (Intel Xeon).", "HSE06 single point with band energies, 2 runs (24 atoms, 20 k-points, bands at 8 k-points, spin-polarised): 9.1 min each on 16 vCPUs (Intel Xeon).", "PBEsol+U search for the lowest filling of the orbitals (24 atoms, 8 k-points, spin-polarised, light settings): 88 s on 4 vCPUs (Intel Xeon).", "r²SCAN+U single point with independent-particle optics (24 atoms, 144 k-points, 103 empty bands, k·p interpolation between the k-points, spin-polarised): 71 min on 16 vCPUs (Intel Xeon).", "r²SCAN+U single point with independent-particle optics (24 atoms, 144 k-points, 1 k-point for the optics, 68 empty bands, spin-polarised): 13 min on 4 vCPUs (Intel Xeon).", "Together these used 25 vCPU-hours."]}}